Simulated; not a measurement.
{"formula": "Sc3Rh", "space_group": "Immm", "property": "orbital make-up of the electronic states", "method": {"name": "r²SCAN, with Löwdin's projections of the states", "program": "our DFT code", "known_error": "In our tests on 61 crystals, our DFT code and VASP agreed within 0.05 eV on a centre and 1 point on a share nine times in ten, but another choice of orbitals often changes a share by 10 to 60% of itself, and typically moves a centre by 0.1 eV, or by 0.3 for an early metal's d and 0.7 for a metal's p."}, "notes": ["Our DFT code projects the states on free atoms' orbitals, made orthogonal by Löwdin's method, and our own script averages over energy, so counts and shares are approximate.", "A shell's centre is the mean energy of the middle 80% of its filled states, over all its element's atoms, and its marks are the means around their 10% and 90% points. Its count includes its share of the bonds, so a formally empty shell has one too.", "Energies are from the Fermi level, and states are counted down to −12 eV, or −17 for Sc 3d. A shell may have gaps between its marks, so its centre is a mean and needn't be a level. Weight in a distant band can pull a mark far out, and the centre too.", "Densities of states are of both spins, and are converged to about 5%, except beside narrow peaks and in dips. Those at the Fermi level are averaged over about 0.1 eV, so beside a steep edge they take in its tail.", "The rest of the states lies in shells that aren't named, such as most elements' outer s, or in no orbital, as between the atoms. Most metals' empty p shells aren't projected on, so their neighbours' counts and shares take in part of that weight.", "The d shell of Sc is wide enough to take in part of the neighbours' states, so its weight in the filled states and at the Fermi level can be too high."], "caution": "The crystal's structure or ground state is in some doubt; see the notes after the results.", "structure": {"cell": {"a": 3.388, "b": 4.886, "c": 9.878}, "sites": [["Sc", "2a", 0, 0, 0], ["Sc", "4j", 0.5, 0, 0.2951], ["Rh", "2c", 0.5, 0.5, 0]], "relaxed_in": "r²SCAN", "starting_structure": "a calculated one from the Alexandria database"}, "values": {"filled_shells": {"Sc 3d": {"electrons_per_atom": 1.9, "centre_eV": -1.43, "lower_mark_eV": -3.3, "upper_mark_eV": -0.2}, "Rh 4d": {"electrons_per_atom": 8.4, "centre_eV": -2.86, "lower_mark_eV": -3.5, "upper_mark_eV": -1.9}}, "states_at_the_fermi_level_per_eV_per_atom": 0.85, "mean_states_per_eV_per_atom_in_ranges_from_the_fermi_level": {"−1.5 to 0 eV": 0.79, "−0.3 to 0 eV": 0.88, "0 to 0.3 eV": 0.89, "0 to 1.5 eV": 1.19}, "shares_at_the_fermi_level_percent": {"Sc 3d": 75, "Rh 4d": 7, "the rest": 18}, "states_at_the_fermi_level_per_eV_per_atom_of_its_element": {"Sc 3d": 0.85, "Rh 4d": 0.23}}, "ground_state": {"method": "r²SCAN", "program": "our DFT code", "energy_above_hull_meV_per_atom": 32, "magnetic_order": "none"}, "notes_on_the_results": {"notes": ["Within 1.5 eV of the Fermi level the density of states, per eV and atom and averaged over about 0.1 eV, is highest (2.08) at +1.30 eV. Within 1.5 eV of the Fermi level it is lowest (0.57) at the lower end of that range.", "The remaining notes are on the crystal's structure and ground state.", "Another structure of this formula, one built by analogy with a form of Y₃Rh, in space group Pnma, lies 23 meV per atom below the crystal."]}, "run_times": {"this_property": ["Our DFT code, r²SCAN single point with density of states (4 atoms, 11×11×11 k-mesh, 20×20×20 k-mesh for the density of states): 18 s on 16 vCPUs (AMD EPYC)."]}}